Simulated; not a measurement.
{"formula": "Rb3GaO3", "space_group": "C2/m", "property": "refractive index and optical absorption", "method": {"name": "r²SCAN by independent particles, moved to HSE06's gap, without excitons, local fields, phonons or spin–orbit coupling", "program": "dft", "known_error": "In our tests on 54 crystals with direct gaps over 1.2 eV, it missed the refractive index measured below the gap by 3% on average, while Abbe numbers were about a quarter too high, and absorption near the edge was often only half the measured."}, "notes": ["The remaining notes are on the crystal's structure and ground state.", "The gap in r²SCAN is typically 20 to 30% too narrow, by our tests."], "structure": {"cell": {"a": 7.403, "b": 11.461, "c": 6.795, "beta": 103.7}, "sites": [["Rb", "4g", 0, 0.1935, 0], ["Rb", "4h", 0, 0.2624, 0.5], ["Rb", "4i", 0.3719, 0, 0.1539], ["Ga", "4i", 0.1644, 0, 0.6483], ["O", "4i", 0.097, 0, 0.356], ["O", "8j", 0.2163, 0.368, 0.2342]], "relaxed_in": "r²SCAN", "starting_structure": "a calculated one from the Materials Project"}, "values": {"refractive_index_at_long_wavelengths": 1.7, "electronic_permittivity": 2.88, "refractive_index_at_589_nm": 1.73, "refractive_index_at_589_nm_by_polarisation": {"at 38° from c": 1.7, "along b": 1.73, "at 52° from a": 1.74}, "birefringence_at_long_wavelengths": 0.04, "birefringence_at_589_nm": 0.044, "abbe_number": 34, "onset_of_direct_absorption_at_1_per_μm_eV": 4.38, "onset_above_band_gap_eV": 0.29, "onset_of_direct_absorption_at_10_per_μm_eV": 5.15, "direct_absorption_at_589_nm_per_μm": 0, "efficiency_of_an_ideal_solar_cell_0.5_μm_thick_by_direct_absorption_percent": 0.0}, "ground_state": {"method": "r²SCAN", "program": "dft", "energy_above_hull_meV_per_atom": 0, "magnetic_order": "none"}, "notes_on_the_results": {"notes": ["Every transition is moved up by 0.94 eV, which makes the least direct gap 4.09 eV, as in HSE06. That is also its band gap.", "The transition across r²SCAN's least direct gap, at Γ, is forbidden or nearly so: its Kane energy 2|p|²/m is under 0.01 eV. The first transition at that point whose mean Kane energy is 1 eV or more lies 0.26 eV higher.", "Some polarisation reaches 1 per μm at 4.36 eV, and at 4.55 eV all of them do, a spread of 0.19 eV. The first polarisation lies at 35° from a and the last at 25° from c, 87° apart.", "Up to 11 eV, the mean ε₂, smoothed, has peaks of 1.2 at 5.8 eV and 2.3 at 8.0 eV.", "The onsets share the error of HSE06's gap. In our tests on crystals other than halides to which it gave 4 to 6 eV, HSE06 missed 14 measured band gaps by 0.4 eV on average, nearly always too narrow, and 28 edges of absorption by as much, either way."]}, "run_times": {"this_property": ["HSE06 single point with band energies (14 atoms, 3×3×3 k-mesh, bands at 5 k-points): 13 s on 16 vCPUs (AMD EPYC).", "r²SCAN single point with independent-particle optics, 2 runs (14 atoms, 4×4×4 k-mesh): 22 s (1 k-point for the optics, 26 empty bands) and 7.1 min (55 empty bands) on 4 vCPUs (AMD EPYC).", "Together these used 33 vCPU-minutes."]}}